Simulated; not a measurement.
{"formula": "BaGaBi2", "space_group": "P4/mmm", "property": "optical response and colour of a metal", "method": {"name": "r²SCAN+rVV10", "program": "dft", "known_error": "In our tests on 21 metals, its reflectance near 633 nm missed the measured one by 4 percentage points in the median, but by 19 to 28 in copper, TiN and AuAl₂, and in an earlier test by 38 in VN."}, "notes": ["The spectrum is that of independent particles, without local fields or spin–orbit coupling. The free electrons' damping isn't calculated, but taken as 0.1 eV. The transitions between bands are smeared by 0.1 eV, and their lifetimes, which would smooth peaks and dips, are left out.", "A reflectance is a flat surface's at normal incidence, and the colour is that of its mirror reflection in daylight. They and ε are means over polarisations. The film is free-standing and has that mean ε, and the sunlight is AM1.5G. The sphere is far smaller than the wavelength, and a value for a range is a mean over photon energy.", "The lowest plasmon is taken as the first energy at which ε₁ rises through zero with an ε₂ under 2, or under 5 if that zero is sharp. The strongest peak of energy loss can lie far higher. Over 8 eV ε₁ often grazes zero, so the plasmon can be many eV wide, and another zero could have counted. Its energy hasn't been tested against measurement."], "caution": "The crystal's structure or ground state is in some doubt; see the notes after the results.", "values": {"unscreened_plasma_energy_of_free_electrons_eV": 5.69, "least_unscreened_plasma_energy_over_polarisations_eV": 3.14, "polarisation_of_plasmon_and_onset": "across c", "lowest_plasmon_eV": 10.85, "interband_onset_eV": null, "reflectance_percent": {"450 nm": 69, "550 nm": 71, "633 nm": 72, "650 nm": 72}, "permittivity_at_633_nm": {"ε1": -16, "ε2": 21}, "interband_ε2": {"0.5 eV": 58, "0.75 eV": 56, "1 eV": 33, "1.25 eV": 29, "1.5 eV": 29, "2 eV": 19, "3 eV": 6.8, "5 eV": 4.8}, "plasmonic_quality_−ε1/ε2_at_633_nm": 0.77, "colour_CIELAB": {"L*": 87, "a*": 0, "b*": 2, "C*": 2}, "sunlight_absorbed_by_an_opaque_piece_percent": 28, "daylight_through_a_10_nm_film_percent": 24, "width_of_hyperbolic_range_eV": 0.0, "absorption_of_a_small_sphere_in_water_um2_per_um3": {"400 to 700 nm": 16, "700 to 1350 nm": 3.2}, "mean_interband_ε2_from_800_to_2500_nm": 40}, "structure": {"cell": {"a": 4.926, "c": 5.139}, "sites": [["Ba", "1a", 0, 0, 0], ["Ga", "1c", 0.5, 0.5, 0], ["Bi", "2e", 0, 0.5, 0.5]], "relaxed_in": "r²SCAN+rVV10", "starting_structure": "a calculated one from the Alexandria database"}, "ground_state": {"method": "r²SCAN+rVV10", "program": "dft", "energy_above_hull_meV_per_atom": 182, "magnetic_order": "none"}, "notes_on_the_results": {"notes": ["The free electrons' plasma energy is 5.69 eV (6.6 across c and 3.1 along c). The plasmon is given for light polarised across c, where the crystal conducts best. With the transitions between bands, the lowest plasmon lies at 10.85 eV, where that polarisation's ε₁ rises through zero and ε₂, with the free electrons' part, is 0.63.", "For light polarised across c, the ε₂ of the transitions between bands is already over 1 at 0.3 eV, the lowest energy that is looked at, so no onset is given. A clear window, in which it stays under 1 just above the plasmon, is looked for only where the plasmon lies under 5 eV.", "At 633 nm, depending on the polarisation, it reflects 75% across c and 66% along c, a contrast of 9 points.", "The absorption of a small sphere of it in water has no strong, clear peak between 0.5 and 5 eV, but rises to 104 μm² per μm³ by 5 eV. The sphere's plasmon needs ε₁ near −3.5 and a small ε₂.", "From 0.47 eV to 1.56 eV, ε₁ is negative for one polarisation and positive for another. But to count as hyperbolic it has to be larger in size than ε₂ in both, and no such range is 0.05 eV wide. Within that stretch it comes nearest at 0.64 eV, where ε is −97 + 84i across c and 21 + 40i along c.", "The remaining notes are on the crystal's structure and ground state.", "Another structure of this formula, one from Alexandria in space group C2/c, lies 130 meV per atom below the crystal.", "Spin–orbit coupling takes the ground state's density of states at the Fermi level from 0.40 to 0.32 per eV per atom."]}, "run_times": {"this_property": ["r²SCAN+rVV10 single point with independent-particle optics (4 atoms, 490 k-points, 245-point k-mesh for the optics, 68 bands, k·p interpolation between the k-points): 34 s on 4 vCPUs (Intel Xeon)."]}}